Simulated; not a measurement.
{"fragment": "O3", "formula": "O3", "covered_by": "(EtCp)*, 3 in the cell, or 1.9 a nm²", "abbreviations": {"EtCp": "ethylcyclopentadienyl, C7H9"}, "face": "Rh(111)", "about": "Part of a network of reactions for the thermal atomic layer deposition of Rh on itself. The slab was cut from the crystal at rev-vdW-DF2's lattice (a = 3.811 Å), and is 6.6 Å thick, with its lowest 50% of atoms held. In rev-vdW-DF2's tests of this slab with Cl, CO and an adatom, a finer k-mesh than the energies' moved an energy of adsorption by up to 0.01 eV (0.6%), a wider cell (where the site was the same) by 0.04 eV (2.1%), and more held layers by 0.06 eV (3.0%), where the percentages are of those energies' mean size. The clean slab has no moment in rev-vdW-DF2, but r²SCAN+rVV10 has a magnetic state that is 3 meV an atom lower, which isn't used.", "method": "Plane-wave PAW DFT in our DFT code. rev-vdW-DF2 made the structures and vibrations, from starts that learned potentials proposed, and r²SCAN+rVV10, optB88-vdW and RPBE are single points on those structures. optB88-vdW is close kin to rev-vdW-DF2, so their agreement shows little. RPBE has no dispersion, so it binds large fragments too weakly, to the slab and to each other. A star marks what is adsorbed. Energies are electronic, with no zero-point energy unless they say so. PET-MAD ran with D3 dispersion. The slab is Rh100, with its lowest 50 atoms held, in a cell of 1.57 nm² by 25 Å, with a dipole correction. Its k-mesh is 2×2 shifted for structures and 3×3 for energies, which are extrapolated from a Gaussian smearing of 0.2 eV. Each energy had a search for lower electronic states. rev-vdW-DF2's also tested for a magnet, and the other methods have spin only where it found one. In a bond or a structure the slab's atoms are marked (s) and the layer's (l), and z is from the slab's highest atom under the layer alone. Atoms count as bonded within 1.22 times the sum of their covalent radii plus 0.1 Å, and hollows of different stacking aren't told apart. Wavenumbers are with the slab held still, so by the reduced mass the stretch of a bond to one of its atoms is too low, by up to about half where that atom is much the lighter. The layer is held still too, so the stretch of a heavy atom's bond to one of its light atoms can be several times too low. The layer's copies are spectators, and whatever the equation names is added to them. Every structure has that same count, which stay whole on the slab but are arranged anew, and its energy is taken against the layer alone, as its own search arranged it, which needn't be the lowest way. What is added can squeeze the spectators into the rest of a small cell, which can cost more than on a wide face at this coverage. Only a metal atom that is added, bare or in a complex, may bond to spectators, and not if one of its ligands is their like. Any other bond to one counts as another species, and so as another step. Whether such a layer would form, or last at a process's temperature, isn't tested here.", "the_layer_alone_in_rev-vdW-DF2": {"copies_by_their_bonds": {"C to 1 Rh (×5)": 3}}, "known_errors": ["Against 9 binding energies of H, O and small molecules on Ru, Rh and Ir, derived from measurements, the mean absolute error was 0.33 eV (29% of the mean size) in rev-vdW-DF2, 0.49 (43%) in r²SCAN+rVV10, 0.33 (29%) in optB88-vdW and 0.29 (25%) in RPBE. In rev-vdW-DF2, all of them were too strong. RPBE's error is mostly that of NH₃ and two alkanes, which it binds too weakly or not at all. In rev-vdW-DF2, 7 differences between them of over 0.2 eV (0.61 on average) were 25% off, and 100% had the right sign. So rev-vdW-DF2 missed our pass mark (0.2 eV and 25%, with differences under 50% off and 85% right in sign). Trends between faces are barely tested. No measured case had a halogen, a precursor or a large ligand, or was on Mo or a compound.", "That check is of clean faces. Among spectators only two values were checked, water's binding among O on Ru and CO's barrier to burning among O on Rh (with 0.44 of a layer, against the measured 0.5), and the mean absolute error was 0.18 eV (20% of the mean size) in rev-vdW-DF2, 0.33 (37%) in r²SCAN+rVV10, 0.18 (21%) in optB88-vdW and 0.27 (30%) in RPBE. These are too few for a pass.", "A lower arrangement may exist. A fragment that is no step's reactant has seldom had such a start.", "Of 161 random states and tops on covered faces, a search twice as long from another seed found one lower by over 0.1 eV for 29 (18%), by 1.12 eV at most, and only a higher one for 25. It found one for 1 of the 2 that had none.", "In 14 random cases with no spin in the narrower cells, VASP's r²SCAN+rVV10 gave the saddles' heights over their two ends within 0.008 eV of this program's on average (1.0% of their mean size), and 0.04 eV at worst."], "search": "The learned potential PET-MAD relaxed 56 starts, and then 32 changes to the lowest. The starts brought the free molecule down onto the layer or into a hole in it, or took its poses from the clean face, so a lower form may lie behind a barrier. Some were set aside, as it broke up (36 starts). Another learned potential relaxed the lowest again. DFT relaxed 5 of the proposed structures.", "reaction": "O3(g) → O3*", "its_energy_eV": {"covered": {"rev-vdW-DF2": -0.87, "r²SCAN+rVV10": -0.92, "optB88-vdW": -0.99, "RPBE": -0.43, "range": "0.56 eV, 70% of their mean size (0.12 eV without RPBE)", "signs": "agree"}}, "entrance": "PET-MAD pressed the molecule through the layer onto the slab and lifted it off in several ways, and DFT relaxed only the highest point of the lowest one or two, with the height of its centre held and springs that keep its bonds from stretching far, which can raise it. A point whose layer then moved by over 0.8 Å is passed over, so the easiest way in may be lower. It lay 5.4 Å from the slab, and at -0.76 eV against the free molecule in rev-vdW-DF2. So no clear barrier over the gas was seen, but the potential may hide one further in.", "in_rev-vdW-DF2": {"bonded": "it lies clear of the slab", "bonds_to_the_slab_Å": "none, and the nearest contact is 5.02 Å", "own_bonds_Å": {"O1–O2": 1.31, "O2–O3": 1.33}, "bader_charge_e": -0.5, "bader_charges_e": {"O1": -0.29, "O2": 0.11, "O3": -0.33}, "work_function_eV": {"the_layer_alone": 3.77, "with_it": 4.78}, "moment_of_the_cell_μB": 0.53, "wavenumbers_cm-1": "36 39 63 78 95 110 638 899 1024", "to_the_nearest_spectators_Å": ["O3–H(l) 2.39", "O3–H(l) 2.55", "O3–H(l) 2.72"], "structure_Å": "O1 0.00 0.00 4.82; O2 1.12 -0.55 5.23; O3 1.40 -1.74 4.72; H(l) -0.58 -2.35 3.55; H(l) 2.85 -3.57 3.68; H(l) 3.86 -1.15 3.69"}, "notes": ["On the clean face it relaxed to O2* + O*.", "Some of the clean face's values are from a cell of another width."], "doubts": ["Some of these results are doubtful; see the notes after them."], "notes_on_the_results": {"doubts": ["O3* has a moment, but r²SCAN+rVV10 would make the whole slab a magnet. So that method ran without spin, and its energy includes rev-vdW-DF2's change with spin, of -0.06 eV.", "O3* has no bond to the surface, but a Bader charge of -0.50 e in rev-vdW-DF2. The energy of such a transfer of charge depends on the cell's area, and these functionals tend to overstate it.", "In rev-vdW-DF2 4 of 5 starts of O3* didn't stay as they were. The lowest of those became O2* + O*, 4.39 eV below the given state, which may be short-lived.", "On PET-MAD 36 of 56 starts of O3* broke up, so it may split where it reaches the slab, as most of those starts put it in a ready hole in the layer. Its state is only the lowest that stayed whole."]}, "run_times": ["a search for a fragment's layers with the learned potential PET-MAD (196 atoms): 5,414 s on 16 vCPUs (AMD EPYC).", "anneals by molecular dynamics, and relaxations with a learned potential, and not DFT (148 atoms): 151 s on one shared H100.", "relaxations with a learned potential, and not DFT, 2 runs (148 to 151 atoms): 2 s each on one shared H100.", "rev-vdW-DF2 relaxation of a slab in our DFT code, 10 runs (148 to 151 atoms): 274 to 1,392 s each on 16 vCPUs (AMD EPYC, Intel Xeon).", "rev-vdW-DF2 single point on a slab in our DFT code, with a search for lower electronic states, 8 runs (148 to 151 atoms): 108 to 3,216 s each on 16 vCPUs (AMD EPYC, Intel Xeon).", "a search for a fragment's poses with the learned potential PET-MAD (103 atoms): 1,157 s on 16 vCPUs (AMD EPYC).", "a search for a fragment's poses among spectators with the learned potential PET-MAD, 2 runs (151 atoms): 1,326 to 1,650 s each on 16 vCPUs (AMD EPYC, Intel Xeon).", "r²SCAN+rVV10 single point on a slab in our DFT code, with a search for lower electronic states, 4 runs (148 to 151 atoms): 355 to 774 s each on 16 vCPUs (AMD EPYC).", "optB88-vdW single point on a slab in our DFT code, with a search for lower electronic states, 2 runs (148 atoms): 185 to 243 s each on 16 vCPUs (AMD EPYC).", "RPBE single point on a slab in our DFT code, with a search for lower electronic states, 2 runs (148 atoms): 149 to 204 s each on 16 vCPUs (AMD EPYC).", "rev-vdW-DF2 relaxation with a molecule's height held in our DFT code, with the learned potential PET-MAD choosing the steps, 2 runs (151 atoms): 679 to 690 s each on 16 vCPUs (AMD EPYC).", "optB88-vdW single point on a slab in our DFT code, with a search for lower electronic states, 2 runs (151 atoms): 403 to 646 s each on 32 vCPUs (AMD EPYC, Intel Xeon).", "RPBE single point on a slab in our DFT code, with a search for lower electronic states, 2 runs (151 atoms): 310 to 362 s each on 32 vCPUs (AMD EPYC, Intel Xeon).", "rev-vdW-DF2 force constants of an adsorbate by finite differences in our DFT code (151 atoms): 3,924 s on 16 vCPUs (Intel Xeon).", "rev-vdW-DF2 single point on a slab in our DFT code, with a search for lower electronic states (151 atoms): 776 s on 32 vCPUs (AMD EPYC)."]}